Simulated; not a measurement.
{"formula": "KAgPd2F8", "space_group": "P2/m", "property": "magnetic ground state among collinear orders", "method": {"name": "r²SCAN", "program": "dft", "known_error": "On insulators without a U in our tests, it told rightly whether a magnet has a net moment or is an antiferromagnet in 124 of 135, missed measured ordered moments by 0.4 μB on average, and gave an order to 9 of 22 that really have none. Its competing phases and elements may have used any of our builds. Put on one zero, their energies agreed within 0.13 meV per atom in nine of ten, but about one magnetic run in fifty ended in another state."}, "notes": ["The moments are spins alone, and a site's is that within a sphere whose radius is about 0.4 of its atom's shortest bond."], "caution": "Some of these results are doubtful; see the notes after them.", "structure": {"cell": {"a": 5.215, "b": 6.766, "c": 5.295, "beta": 91.63}, "sites": [["K", "1a", 0, 0, 0], ["Ag", "1b", 0, 0.5, 0], ["Pd", "2l", 0.5, 0.2549, 0.5], ["F", "2m", 0.3232, 0, 0.6457], ["F", "2n", 0.3143, 0.5, 0.6573], ["F", "4o", 0.253, 0.2665, 0.2207]], "relaxed_in": "r²SCAN", "starting_structure": "a calculated one from the Alexandria database"}, "values": {"magnetic_order": "antiferromagnetic", "kind_of_order_is_decided_in_this_method": true, "net_moment_μB_per_formula_unit": 0.0, "site_moments_μB": {"Pd": [0.59, -0.59]}, "list_of_orders": [{"order": "the ground state's order (spins opposed in all of the Pd–Pd pairs at 3.26 Å, all at 3.40 Å, all at 5.25 Å and all at 5.33 Å)", "energy_meV_per_magnetic_atom": -51}, {"order": "spins opposed in all of the Pd–Pd pairs at 3.26 Å, all at 3.40 Å, none at 5.25 Å and all at 5.33 Å", "energy_meV_per_magnetic_atom": -51}, {"order": "spins opposed in all of the Pd–Pd pairs at 3.26 Å, all at 3.40 Å, all at 5.25 Å and none at 5.33 Å", "energy_meV_per_magnetic_atom": -51}, {"order": "spins opposed in all of the Pd–Pd pairs at 3.26 Å, all at 3.40 Å, none at 5.25 Å and none at 5.33 Å", "energy_meV_per_magnetic_atom": -51}, {"order": "parallel spins", "energy_meV_per_magnetic_atom": 0}]}, "ground_state": {"method": "r²SCAN", "program": "dft", "energy_above_hull_meV_per_atom": 64}, "notes_on_the_results": {"notes": ["By their coarse meshes of k-points, the list's energies can be several meV off.", "Spins are opposed in all of the Pd–Pd pairs at 3.32 Å and in all at 3.45 Å.", "This is the lowest state found from 17 collinear starts. The list's distances and energies, per Pd, are from rougher runs with fewer k-points, on the structure relaxed from parallel spins. With the two compared states relaxed and with the full k-points, this state lies 66 meV per Pd below parallel spins. The list leaves out further states, from −42 up.", "Without a U, the gap in r²SCAN of a compound with moments on an open d shell can be several times too narrow."]}}